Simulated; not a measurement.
{"formula": "Na3ThTi2Te6", "space_group": "C2/m", "property": "band gap", "method": {"name": "HSE06, without phonons or spin–orbit coupling, but for the values that name the coupling", "program": "dft", "known_error": "In our tests on 44 magnetic insulators of 3d metals, HSE06 missed the measured gap, mostly an edge of absorption, by 0.7 eV on average, and was usually too wide."}, "notes": ["The least direct gap is taken within one spin.", "HSE06 can hold up moments and open a false gap in a compound that is really a metal, as many with one d electron or a mixed valence are.", "That is with the moments along c, and is only an estimate, since a magnet's band edges may be other states in the two methods.", "Coordinates of k are in the reciprocal axes of the conventional cell.", "The remaining notes are on the crystal's structure and ground state.", "r²SCAN+rVV10 can choose the wrong magnetic order, or give one to a crystal that really has none."], "caution": "Some of these results are doubtful; see the notes after them.", "values": {"band_gap_eV": 0.8, "gap_type": "indirect", "valence_top_at": "zone-boundary point k = (0, 1, 0)", "conduction_bottom_at": "zone-boundary point k = (0.5, 0.5, −0.5)", "least_direct_gap_eV": 0.84, "least_direct_gap_at": "zone-boundary point k = (0.5, 0.5, −0.5)", "band_gap_with_spin_orbit_eV": 0.8}, "structure": {"cell": {"a": 7.338, "b": 12.754, "c": 7.85, "beta": 108.34}, "sites": [["Na", "2a", 0, 0, 0], ["Na", "4g", 0, 0.3431, 0], ["Th", "2d", 0, 0.5, 0.5], ["Ti", "4h", 0, 0.1723, 0.5], ["Te", "4i", 0.2183, 0, 0.7219], ["Te", "8j", 0.2454, 0.1768, 0.2711]], "relaxed_in": "r²SCAN+rVV10", "starting_structure": "a calculated one from the Alexandria database"}, "ground_state": {"method": "r²SCAN+rVV10", "program": "dft", "energy_above_hull_meV_per_atom": 28, "band_gap_eV": 0.2, "band_gap_with_spin_orbit_eV": 0.19, "magnetic_order": "ferromagnetic", "kind_of_order_is_decided_in_this_method": false}, "notes_on_the_results": {"notes": ["Both edges belong to the majority spin.", "HSE06's state is the lower of two that were found with the d or f orbitals filled differently, by 1 meV per atom.", "Spin–orbit coupling doesn't change the gap in r²SCAN+rVV10 on this structure, and so is taken not to change HSE06's.", "The coupling changes the ground state's gap by at most a third, and on average narrows its direct gaps by under a third of the least one, so the bands are taken not to be inverted by it.", "The remaining notes are on the crystal's structure and ground state.", "The magnetic order is undecided, since the lowest states are too close to rank with confidence.", "The gap depends on the order: in r²SCAN+rVV10 and on the same k-points, another state, with opposed spins and no net moment, has a gap that is 0.18 eV wider.", "A distortion to a lower symmetry strains the crystal by up to 0.4% and shifts atoms by up to 0.10 Å, which is averaged out in the structure that is given.", "Calculated moments can open a gap as narrow as this crystal's in one that is really a metal, as r²SCAN's do in TaSe₂, though a real gap may also be wider."]}, "run_times": {"this_property": ["HSE06 single point with band energies, 3 runs (12 atoms, 3×3×3 k-mesh, spin-polarised): from 82 s to 3.3 min (both of those: bands at 9 k-points) on 16 vCPUs (Intel Xeon), summing to 7.0 min.", "PBEsol+U single point, 2 runs (12 atoms, 8 k-points, spin-polarised): 15 to 19 s each on 4 vCPUs (Intel Xeon).", "PBEsol+U search for the lowest filling of the orbitals (12 atoms, 8 k-points, spin-polarised, light settings): 5.8 min on 4 vCPUs (Intel Xeon).", "Together these used 2.3 vCPU-hours."]}}